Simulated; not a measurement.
{"material": "amorphous La₀.₇Be₀.₃O₀.₈₂N₀.₃₅ on GaSb", "family": "amorphous insulators on silicon, germanium and other cubic channels", "design": {"channel": "GaSb", "host": "La", "guest": "Be", "share": 0.3, "nitrogen": 0.3}, "what": "one cell of amorphous La₀.₇Be₀.₃O₀.₈₂N₀.₃₅", "formula": "Be14La33N17O38", "method": "Quenched from the melt with the learned potential PET-MAD, which also gave the vibrations, and relaxed with its cell in r²SCAN (our DFT code). The gap with vibrations is from one snapshot, so its difference from the gap at rest is noisy. A gap is at Γ. It passes over one filled level for every 20 anions, and up to as many empty ones that are spread over fewer than ten atoms. The optical permittivity is from r²SCAN in VASP.", "check_against_measurements": {"summary": "This method failed its check, against internal photoemission from one group on 12 channels and photoemission from seven groups on silicon. Between channels, a change in the insulator's conduction edge over the channel's valence edge was 0.68 eV off (root mean square), where 0.5 was allowed and predicting no change gives 0.70. A change of insulator was 0.69 eV off for electrons, against 0.64, and 0.87 for holes, against 0.92. Without silica, both were about twice as far off as predicting no change. Against internal photoemission, the conduction edges of insulators other than silica lay 0.5 eV too low on silicon, on average, and 0.5 eV too high on germanium. Barriers for holes were 0.7 eV too high on average, and Al₂O₃'s and HfO₂'s on silicon 0.9 to 2.3 eV too high. Nine of the alloy channels weren't compared, SiGe among them. The channel's gap, which the barrier for electrons subtracts, is unchecked, as are the density, the permittivity and the bonds.", "properties": {}}, "caveats": ["By our own rule, a cell is partly crystallised if its cations' strongest Bragg peak is over half a perfect crystal's. Glassy ones have 0.15 to 0.4 of it, and some lie between.", "The hybrid's gaps of these glasses can miss those of real films by about 2 eV either way. Silica's is 9.9 eV against a measured 8.9 (Afanas'ev and Stesmans, 2000)."], "quench_ps": 14.1, "partly_crystallised": false, "density_g_cm3": 5.651, "optical_permittivity_zz": 4.879, "gap_ev": {"r2scan": 2.323, "hse06": 3.125, "dielectric_dependent_pbe0": 3.526, "dielectric_dependent_pbe0_with_vibrations": 3.342}, "cations": {"Be": {"anions_around": 3.143, "median_bond_angstrom": 1.615}, "La": {"anions_around": 6.303, "median_bond_angstrom": 2.523}}, "largest_force_left_ev_angstrom": 0.05, "structure_from_learned_potential": {"lattice_angstrom": [[11.755, 0.0, 0.0], [0.0, 11.755, 0.0], [0.0, 0.0, 11.755]], "sites_fractional": [["La", 0.2837, 0.4248, 0.6308], ["La", 0.4483, 0.0223, 0.0043], ["La", 0.9811, 0.8768, 0.6759], ["N", 0.3014, 0.3036, 0.229], ["La", 0.6665, 0.8075, 0.1406], ["La", 0.2804, 0.8303, 0.7594], ["N", 0.2976, 0.702, 0.9398], ["N", 0.5322, 0.364, 0.2943], ["N", 0.4499, 0.8676, 0.8479], ["La", 0.1686, 0.1064, 0.577], ["Be", 0.8503, 0.4414, 0.906], ["Be", 0.5653, 0.9059, 0.7901], ["O", 0.1165, 0.242, 0.7334], ["O", 0.8437, 0.3595, 0.2244], ["Be", 0.3096, 0.5999, 0.8432], ["O", 0.6991, 0.2359, 0.7064], ["O", 0.5899, 0.6124, 0.844], ["Be", 0.9381, 0.0409, 0.5093], ["La", 0.2452, 0.7928, 0.1412], ["O", 0.6553, 0.8645, 0.4475], ["O", 0.8901, 0.8691, 0.8449], ["O", 0.0959, 0.4637, 0.778], ["La", 0.7605, 0.0173, 0.3387], ["La", 0.1454, 0.0959, 0.8904], ["La", 0.5135, 0.681, 0.6745], ["O", 0.3011, 0.0464, 0.4086], ["Be", 0.2507, 0.9456, 0.3411], ["La", 0.6907, 0.3305, 0.5151], ["O", 0.9431, 0.1306, 0.9282], ["N", 0.885, 0.3684, 0.5602], ["O", 0.3947, 0.8211, 0.5838], ["O", 0.8231, 0.497, 0.7922], ["N", 0.6193, 0.5517, 0.5286], ["N", 0.0264, 0.1024, 0.4262], ["La", 0.528, 0.5599, 0.3304], ["Be", 0.0779, 0.0799, 0.3022], ["O", 0.7934, 0.2148, 0.387], ["Be", 0.1233, 0.3421, 0.8177], ["La", 0.7301, 0.1277, 0.9124], ["La", 0.4747, 0.5838, 0.0265], ["La", 0.1265, 0.5279, 0.9837], ["O", 0.7824, 0.3313, 0.9396], ["La", 0.4718, 0.9288, 0.4248], ["N", 0.5738, 0.1637, 0.0419], ["O", 0.7622, 0.1567, 0.1718], ["La", 0.413, 0.2202, 0.3902], ["La", 0.7081, 0.0074, 0.6182], ["Be", 0.7982, 0.2432, 0.2621], ["La", 0.7583, 0.7067, 0.4997], ["N", 0.9052, 0.0742, 0.6373], ["N", 0.4922, 0.3836, 0.6523], ["O", 0.5955, 0.9952, 0.2286], ["O", 0.1428, 0.317, 0.9468], ["O", 0.1424, 0.961, 0.2638], ["N", 0.3753, 0.5246, 0.1897], ["O", 0.4636, 0.8022, 0.0697], ["O", 0.0713, 0.4415, 0.1597], ["O", 0.3174, 0.2341, 0.5663], ["N", 0.3806, 0.5265, 0.4842], ["N", 0.5579, 0.1096, 0.515], ["O", 0.1186, 0.4511, 0.4807], ["O", 0.0972, 0.681, 0.1949], ["La", 0.973, 0.2792, 0.0742], ["Be", 0.4074, 0.3918, 0.2277], ["O", 0.5299, 0.3998, 0.9731], ["La", 0.9831, 0.3061, 0.4007], ["N", 0.8224, 0.733, 0.0432], ["La", 0.9208, 0.9128, 0.0324], ["La", 0.9825, 0.5312, 0.6267], ["La", 0.8746, 0.5796, 0.1658], ["O", 0.3539, 0.1541, 0.8686], ["La", 0.4757, 0.1808, 0.691], ["La", 0.2021, 0.4873, 0.2878], ["O", 0.6437, 0.5905, 0.1595], ["O", 0.8837, 0.9156, 0.4832], ["O", 0.7112, 0.9746, 0.0361], ["O", 0.2792, 0.1039, 0.1032], ["O", 0.8746, 0.6576, 0.3524], ["O", 0.311, 0.6258, 0.7133], ["O", 0.8604, 0.8941, 0.2312], ["Be", 0.4967, 0.4798, 0.5519], ["La", 0.3516, 0.3029, 0.9944], ["O", 0.934, 0.4893, 0.9898], ["N", 0.088, 0.1618, 0.1929], ["La", 0.9048, 0.2469, 0.7228], ["N", 0.1555, 0.9786, 0.7304], ["Be", 0.1568, 0.0384, 0.1382], ["O", 0.646, 0.8289, 0.713], ["La", 0.6316, 0.4211, 0.8], ["Be", 0.6528, 0.0741, 0.1285], ["La", 0.6452, 0.339, 0.121], ["Be", 0.4094, 0.7883, 0.9485], ["N", 0.3123, 0.8222, 0.3346], ["O", 0.085, 0.7509, 0.5322], ["O", 0.1286, 0.9466, 0.0394], ["O", 0.5989, 0.0338, 0.7892], ["Be", 0.2235, 0.2003, 0.1869], ["La", 0.7818, 0.7017, 0.8452], ["O", 0.8736, 0.6975, 0.6579], ["La", 0.0053, 0.8095, 0.3483], ["La", 0.2684, 0.6993, 0.4891], ["O", 0.3145, 0.4794, 0.8962]]}, "structure_after_r2scan": {"lattice_angstrom": [[11.695, 0.022, 0.244], [0.022, 11.795, -0.314], [0.244, -0.314, 11.85]], "sites_fractional": [["La", 0.2852, 0.4138, 0.6196], ["La", 0.4632, 0.0226, 0.979], ["La", 0.9707, 0.886, 0.6851], ["N", 0.3296, 0.2839, 0.2474], ["La", 0.6423, 0.8281, 0.1525], ["La", 0.2483, 0.8045, 0.767], ["N", 0.2946, 0.6921, 0.9484], ["N", 0.5616, 0.3474, 0.3175], ["N", 0.4401, 0.847, 0.83], ["La", 0.1757, 0.0924, 0.5765], ["Be", 0.8562, 0.4509, 0.9175], ["Be", 0.5403, 0.9044, 0.7603], ["O", 0.1289, 0.2413, 0.7235], ["O", 0.86, 0.3622, 0.238], ["Be", 0.3213, 0.5846, 0.855], ["O", 0.701, 0.2217, 0.7191], ["O", 0.5802, 0.6115, 0.8397], ["Be", 0.9387, 0.04, 0.5059], ["La", 0.2221, 0.8019, 0.1245], ["O", 0.6083, 0.7888, 0.3613], ["O", 0.8539, 0.9023, 0.8433], ["O", 0.0932, 0.4572, 0.7803], ["La", 0.7391, 0.0363, 0.3425], ["La", 0.1548, 0.1031, 0.8873], ["La", 0.4951, 0.6658, 0.6724], ["O", 0.3167, 0.0031, 0.4157], ["Be", 0.2425, 0.9234, 0.3422], ["La", 0.6911, 0.3503, 0.5009], ["O", 0.9467, 0.125, 0.9548], ["N", 0.886, 0.3758, 0.5687], ["O", 0.3584, 0.7904, 0.5878], ["O", 0.829, 0.5211, 0.8152], ["N", 0.6256, 0.5514, 0.5139], ["N", 0.0366, 0.0755, 0.419], ["La", 0.5378, 0.5735, 0.3331], ["Be", 0.0972, 0.0848, 0.2984], ["O", 0.8076, 0.2153, 0.3871], ["Be", 0.1287, 0.3388, 0.8143], ["La", 0.7439, 0.1248, 0.9206], ["La", 0.481, 0.583, 0.0322], ["La", 0.1306, 0.5281, 0.9786], ["O", 0.7981, 0.3321, 0.9279], ["La", 0.4744, 0.8986, 0.4725], ["N", 0.5651, 0.1839, 0.0453], ["O", 0.7536, 0.1709, 0.1743], ["La", 0.4451, 0.1714, 0.3645], ["La", 0.7192, 0.0255, 0.6391], ["Be", 0.802, 0.2514, 0.2657], ["La", 0.7513, 0.7181, 0.4925], ["N", 0.9247, 0.0857, 0.6351], ["N", 0.5052, 0.3855, 0.6392], ["O", 0.572, 0.0354, 0.2419], ["O", 0.1407, 0.3145, 0.9398], ["O", 0.1721, 0.9784, 0.2442], ["N", 0.4134, 0.4864, 0.1905], ["O", 0.4591, 0.8107, 0.0591], ["O", 0.1142, 0.4582, 0.1508], ["O", 0.3338, 0.2165, 0.5564], ["N", 0.3845, 0.5308, 0.4869], ["N", 0.5794, 0.0763, 0.512], ["O", 0.1281, 0.4589, 0.4858], ["O", 0.0339, 0.7466, 0.1337], ["La", 0.9847, 0.2881, 0.0825], ["Be", 0.4425, 0.3672, 0.2509], ["O", 0.5518, 0.4077, 0.9662], ["La", 0.9902, 0.3017, 0.4119], ["N", 0.7929, 0.7483, 0.0342], ["La", 0.919, 0.9115, 0.0366], ["La", 0.9744, 0.5466, 0.6502], ["La", 0.8656, 0.6148, 0.1588], ["O", 0.3672, 0.1618, 0.8575], ["La", 0.4781, 0.1877, 0.685], ["La", 0.2322, 0.457, 0.2914], ["O", 0.6548, 0.5813, 0.1624], ["O", 0.8571, 0.926, 0.4844], ["O", 0.6833, 0.9888, 0.0459], ["O", 0.2832, 0.1169, 0.0851], ["O", 0.8919, 0.6811, 0.3564], ["O", 0.3156, 0.5967, 0.7286], ["O", 0.8461, 0.9109, 0.2264], ["Be", 0.4998, 0.476, 0.5382], ["La", 0.3751, 0.3028, 0.007], ["O", 0.9333, 0.4875, 0.012], ["N", 0.1008, 0.1799, 0.2058], ["La", 0.9121, 0.2599, 0.7221], ["N", 0.1526, 0.9734, 0.7309], ["Be", 0.1701, 0.0489, 0.1269], ["O", 0.6036, 0.8451, 0.6476], ["La", 0.6451, 0.4215, 0.7967], ["Be", 0.6354, 0.0981, 0.1338], ["La", 0.6588, 0.356, 0.1229], ["Be", 0.4053, 0.7821, 0.9403], ["N", 0.2194, 0.7872, 0.3367], ["O", 0.0987, 0.7199, 0.6426], ["O", 0.1338, 0.9576, 0.0282], ["O", 0.5886, 0.0234, 0.8008], ["Be", 0.2388, 0.2019, 0.1898], ["La", 0.7537, 0.7215, 0.8465], ["O", 0.8515, 0.7119, 0.6587], ["La", 0.9978, 0.8423, 0.3295], ["La", 0.2308, 0.672, 0.494], ["O", 0.3288, 0.4722, 0.9137]]}, "run_times": ["r²SCAN and HSE06 on the channel's crystal in our DFT code (8 atoms): 64 s on 16 vCPUs (AMD EPYC).", "melt, quench and vibrations of the glass with PET-MAD, 6 runs (102 atoms): 1,011 to 2,398 s each on 4 vCPUs (AMD EPYC, Intel Xeon).", "r²SCAN relaxation of the glass in our DFT code, 6 runs (102 atoms): 305 to 897 s each on 16 vCPUs (Intel Xeon).", "levels of the glass in our DFT code, once with HSE06 and twice with dielectric-dependent PBE0, 6 runs (102 atoms): 375 to 579 s each on 16 vCPUs (Intel Xeon).", "melt and quench of the insulator on the channel with PET-MAD, 10 runs (257 atoms): 570 to 1,571 s each on 16 vCPUs (AMD EPYC).", "r²SCAN relaxation of the stack in our DFT code, 10 runs (257 atoms): 537 to 1,566 s each on 16 vCPUs (AMD EPYC, Intel Xeon)."]}